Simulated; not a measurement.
{"material": "amorphous Hf₃₇La₃₇Al₂₆ oxide", "family": "amorphous high-κ oxides", "design": {"base": "Al", "second": "Hf", "second_percent": 37, "third": "La", "third_percent": 37, "fourth": null, "fourth_percent": 0, "nitrogen": 0}, "nominal_atomic_percent": {"Al": 9.68, "Hf": 13.78, "La": 13.78, "O": 62.76}, "method": "One cell of this glass, which learned potentials quenched from the melt and DFT then relaxed. One cell's values scatter about the glass's. Springs kept the hot anions from pairing. So fast a quench leaves more disorder than a real glass has, and the composition may really crystallise or unmix. VASP then calculated the cells in r²SCAN+rVV10 at one k-point, without spin. A cell counts as relaxed if no force is over 0.15 eV/Å. A learned potential proposes how the ions follow a strain or a field, and directions in which it slides are pinned. That can leave one cell's modulus a fifth too high. The moduli are Voigt's averages, an upper bound. Neighbours are counted within 1.32 times the cation's usual distance to its three nearest anions, and their means are over the cations. The mean bond length averages each kind of bond's median. The formation energy is from the elements' crystals and molecules, whose runs had their own cutoff and k-meshes, with no correction. The electrons' responses are plain r²SCAN's. The spectrum is of independent electrons on a finer mesh, with the empty bands raised by HSE06's shift. Tauc's line is fitted where α is 30,000 to 200,000 per cm, and no gap is given where it ends well below the cells' lowest transitions. The index is at 633 nm, from ε∞ in a finite field, with that spectrum's dispersion.", "check_against_measurements": {"summary": "Against measurements on dense films and bulk glasses of oxides and oxynitrides, this method's mean error, and its root-mean-square error in a change, were: density 1% low and 5% (45 cases); Young's modulus 18% low and 21% (29 cases); index 1% high and 3% (34 cases); dielectric constant κ 3% low and 37% (76 cases); Tauc gap 13% low and 23% (31 cases, and 1 with no value). Over amorphous materials of all sorts, they were 1% high and 2% for 50 bond lengths, and 1% high and 13% for 53 coordination numbers. No formation energy or thermal conductivity was compared.", "properties": {"density": {"bar": "met", "least_change_taken_as_resolved": "12%"}, "Young's modulus": {"bar": "missed, with an error in a change of 21% (23% among films), against a bar of 11% and 64% for predicting no change", "least_change_taken_as_resolved": "26%"}, "refractive index": {"bar": "missed, with an error in a change of 4.1% among films, against a bar of 3.5% and 19% for predicting no change", "least_change_taken_as_resolved": "7%"}, "dielectric constant κ": {"bar": "missed, with an error in a change of 37% (45% among films), against a bar of 15% and 90% for predicting no change", "least_change_taken_as_resolved": "57%"}, "Tauc gap": {"bar": "missed, with an error in a change of 23%, against a bar of 9% and 39% for predicting no change", "least_change_taken_as_resolved": "26%"}, "mean bond length": {"bar": "missed, with an error in a change of 2.7% among films, against a bar of 2% and 22% for predicting no change", "least_change_taken_as_resolved": "4%"}, "mean coordination number": {"bar": "missed, with an error in a change of 13% (15% among films), against a bar of 10% and 69% for predicting no change", "least_change_taken_as_resolved": "17%"}}}, "known_limit": "In the comparison with measurements, five of nine films with much La or Zr had a calculated κ of 1.6 to 1.8 times the measured one, though two of LaLuO₃ had a third too little. So a rise in κ that comes from adding either may not be real.", "atoms_in_the_cell": {"Al": 10, "Hf": 14, "La": 14, "O": 64}, "density_g_per_cm3": 6.75, "youngs_modulus_gpa": 103.198, "mean_coordination": 6.079, "mean_bond_length_angstrom": 2.229, "formation_energy_ev_per_atom": -3.608, "static_dielectric_constant": 18.95, "refractive_index": 1.978, "tauc_gap_ev": 5.442, "bulk_modulus_gpa": 95.789, "shear_modulus_gpa": 39.077, "electronic_dielectric_constant": 3.808, "hse06_gap_between_levels_at_gamma_ev": 5.516, "failures": [], "structure_from_the_learned_potential": {"cubic_cell_side_angstrom": 11.215, "positions_angstrom": {"Al": [[10.795, 6.568, 9.276], [3.009, 7.724, 3.604], [4.583, 4.101, 6.694], [7.935, 1.237, 4.322], [0.236, 3.437, 8.196], [0.846, 0.404, 0.238], [6.49, 10.716, 2.167], [0.568, 8.412, 5.359], [1.595, 2.857, 10.738], [10.936, 6.242, 3.81]], "Hf": [[5.56, 5.99, 9.693], [9.428, 1.435, 10.276], [9.633, 11.077, 1.945], [1.323, 3.6, 5.365], [4.41, 1.069, 11.193], [2.843, 5.351, 8.693], [3.534, 9.577, 6.002], [5.764, 7.474, 1.752], [8.744, 4.328, 9.351], [3.322, 9.857, 1.559], [9.86, 9.601, 9.53], [0.522, 8.198, 1.389], [5.413, 7.159, 6.491], [8.412, 7.744, 7.616]], "La": [[1.843, 8.871, 8.91], [1.341, 0.415, 3.95], [6.956, 3.135, 1.036], [5.629, 9.538, 9.185], [10.714, 3.439, 2.16], [8.629, 8.889, 4.388], [6.823, 5.195, 3.853], [8.67, 6.493, 0.696], [4.636, 1.696, 4.047], [6.844, 1.938, 7.933], [3.06, 1.322, 7.802], [3.601, 4.637, 1.625], [9.241, 3.823, 5.677], [10.225, 0.321, 6.766]], "O": [[1.355, 6.598, 9.068], [5.177, 3.626, 3.023], [4.176, 10.134, 10.969], [10.783, 4.753, 9.344], [7.845, 4.091, 7.593], [7.055, 4.973, 10.362], [8.194, 1.518, 6.051], [7.439, 7.461, 2.807], [4.625, 3.007, 0.248], [5.827, 7.629, 10.955], [10.459, 8.022, 8.205], [1.831, 8.612, 6.579], [3.418, 0.575, 1.965], [10.766, 6.559, 2.005], [1.502, 9.953, 0.461], [11.188, 4.44, 6.726], [7.996, 9.967, 1.75], [0.087, 10.105, 5.245], [10.3, 10.827, 11.128], [7.763, 2.528, 10.037], [4.962, 2.41, 6.456], [1.552, 3.773, 0.976], [9.212, 4.355, 0.511], [5.411, 9.219, 6.737], [4.328, 6.655, 2.856], [8.793, 0.114, 8.93], [2.498, 7.92, 1.714], [6.077, 0.811, 1.099], [3.971, 7.715, 5.16], [5.404, 5.251, 5.711], [10.673, 9.382, 2.494], [0.206, 10.53, 8.639], [10.32, 7.398, 5.114], [4.85, 4.442, 8.404], [3.996, 6.992, 8.132], [7.802, 2.866, 3.686], [3.717, 5.591, 10.513], [5.159, 0.856, 9.291], [7.398, 7.194, 5.819], [6.586, 0.188, 3.809], [6.426, 5.512, 1.545], [1.87, 3.518, 9.141], [9.284, 0.205, 3.88], [9.38, 5.175, 3.769], [8.954, 1.604, 1.108], [6.509, 7.118, 8.261], [1.278, 7.458, 3.988], [2.94, 9.586, 3.716], [2.832, 4.382, 6.705], [8.012, 8.908, 9.262], [8.749, 9.479, 6.641], [3.224, 0.296, 5.622], [2.5, 2.516, 4.173], [10.963, 2.413, 4.657], [2.368, 1.223, 10.676], [0.339, 0.882, 1.91], [8.966, 6.373, 9.273], [1.001, 2.068, 7.078], [9.908, 2.543, 8.532], [5.277, 9.421, 2.157], [3.411, 10.23, 8.019], [10.74, 7.902, 10.776], [0.827, 4.836, 3.885], [0.074, 1.986, 10.769]]}}, "structure_relaxed_by_dft": {"cubic_cell_side_angstrom": 11.217, "positions_angstrom": {"Al": [[10.811, 6.581, 9.29], [2.995, 7.708, 3.61], [4.585, 4.109, 6.699], [7.936, 1.228, 4.317], [0.246, 3.448, 8.194], [0.839, 0.393, 0.222], [6.485, 10.702, 2.171], [0.562, 8.411, 5.364], [1.604, 2.844, 10.733], [10.916, 6.247, 3.818]], "Hf": [[5.574, 5.996, 9.691], [9.427, 1.438, 10.277], [9.642, 11.086, 1.944], [1.33, 3.612, 5.368], [4.41, 1.047, 11.192], [2.849, 5.357, 8.706], [3.526, 9.572, 5.989], [5.74, 7.471, 1.757], [8.764, 4.331, 9.358], [3.306, 9.853, 1.57], [9.851, 9.605, 9.521], [0.513, 8.192, 1.393], [5.416, 7.164, 6.495], [8.419, 7.732, 7.617]], "La": [[1.845, 8.885, 8.914], [1.329, 0.436, 3.943], [6.946, 3.134, 1.033], [5.625, 9.524, 9.175], [10.716, 3.449, 2.136], [8.624, 8.909, 4.389], [6.836, 5.22, 3.861], [8.648, 6.508, 0.672], [4.651, 1.697, 4.048], [6.85, 1.945, 7.94], [3.071, 1.328, 7.786], [3.601, 4.624, 1.631], [9.256, 3.785, 5.669], [10.236, 0.329, 6.767]], "O": [[1.37, 6.611, 9.103], [5.186, 3.615, 3.008], [4.173, 10.117, 10.979], [10.797, 4.77, 9.326], [7.871, 4.111, 7.588], [7.071, 4.984, 10.364], [8.183, 1.513, 6.047], [7.418, 7.477, 2.813], [4.611, 2.991, 0.239], [5.852, 7.622, 10.962], [10.468, 8.026, 8.213], [1.835, 8.594, 6.573], [3.42, 0.568, 1.974], [10.732, 6.568, 2.019], [1.487, 9.95, 0.469], [11.192, 4.455, 6.723], [8.001, 9.975, 1.747], [0.106, 10.113, 5.257], [10.294, 10.832, 11.122], [7.765, 2.539, 10.028], [4.964, 2.416, 6.459], [1.554, 3.764, 0.971], [9.232, 4.361, 0.482], [5.416, 9.223, 6.724], [4.31, 6.643, 2.863], [8.788, 0.121, 8.921], [2.491, 7.913, 1.72], [6.071, 0.804, 1.111], [3.971, 7.706, 5.159], [5.403, 5.261, 5.716], [10.681, 9.392, 2.5], [0.207, 10.547, 8.647], [10.307, 7.408, 5.121], [4.854, 4.452, 8.406], [4.011, 7.01, 8.153], [7.8, 2.86, 3.68], [3.73, 5.589, 10.521], [5.17, 0.84, 9.286], [7.395, 7.201, 5.816], [6.593, 0.167, 3.816], [6.42, 5.52, 1.544], [1.874, 3.524, 9.143], [9.292, 0.205, 3.883], [9.361, 5.176, 3.785], [8.954, 1.61, 1.111], [6.518, 7.112, 8.258], [1.264, 7.445, 3.997], [2.926, 9.569, 3.723], [2.832, 4.385, 6.713], [8.006, 8.904, 9.263], [8.771, 9.474, 6.664], [3.226, 0.301, 5.608], [2.517, 2.539, 4.175], [10.99, 2.382, 4.679], [2.369, 1.206, 10.666], [0.336, 0.886, 1.894], [8.977, 6.385, 9.287], [1.006, 2.088, 7.08], [9.925, 2.553, 8.546], [5.268, 9.415, 2.168], [3.412, 10.231, 7.997], [10.736, 7.915, 10.785], [0.797, 4.831, 3.887], [0.079, 1.982, 10.765]]}}, "run_times": ["melt and quench on the learned potential PET-MAD-S 1.6 (with VASP's single points, to correct its pressure), 6 runs (102 atoms): 4,967 to 7,287 s each on 4 vCPUs (AMD EPYC, Intel Xeon).", "r²SCAN+rVV10 relaxation in VASP, 6 runs (102 atoms): 626 to 1,344 s each on 16 vCPUs (AMD EPYC, Intel Xeon).", "r²SCAN response to a field in VASP, 4 runs (102 atoms): 2,792 to 3,527 s each on 16 vCPUs (AMD EPYC).", "r²SCAN+rVV10 force constants in VASP, 4 runs (102 atoms): 794 to 2,473 s each on 16 vCPUs (AMD EPYC).", "r²SCAN+rVV10 elastic constants in VASP, 6 runs (102 atoms): 1,375 to 3,551 s each on 16 vCPUs (AMD EPYC, Intel Xeon).", "HSE06 levels in VASP, 4 runs (102 atoms): 320 to 505 s each on 16 vCPUs (AMD EPYC, Intel Xeon).", "r²SCAN optical spectrum in VASP, 4 runs (102 atoms): 1,114 to 1,956 s each on 16 vCPUs (AMD EPYC)."]}